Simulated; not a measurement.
{"formula": "SrCu2F8", "space_group": "I422", "property": "refractive index and optical absorption", "method": {"name": "r²SCAN by independent particles, moved to HSE06's gap, without excitons, local fields, phonons or spin–orbit coupling", "program": "dft"}, "notes": ["The onsets share the error of HSE06's gap. In our one test on a compound with trivalent Cu, Ag or Au, the mixed-valent AgO, HSE06's gap was a few tenths of an eV narrower than the measured one, though it often overstates other metals' gaps between d levels.", "Coordinates of k are in the reciprocal axes of the conventional cell.", "The remaining notes are on the crystal's structure and ground state.", "In our tests on oxides and fluorides of Cu or Ag that is beyond divalent, the gap in r²SCAN was typically 45 to 65% narrower than HSE06's, which may itself be too wide."], "caution": "Some of these results are doubtful; see the notes after them.", "structure": {"cell": {"a": 5.426, "c": 10.891}, "sites": [["Sr", "2a", 0, 0, 0], ["Cu", "4d", 0, 0.5, 0.25], ["F", "16k", 0.1596, 0.3334, 0.8626]], "relaxed_in": "r²SCAN", "starting_structure": "a calculated one, made by putting other elements into a structure from the Materials Project or the Crystallography Open Database and relaxing it with the learned potential PET-OMat"}, "values": {"refractive_index_at_long_wavelengths": 1.59, "electronic_permittivity": 2.52, "refractive_index_at_589_nm": 1.62, "refractive_index_at_589_nm_by_polarisation": {"across c": 1.57, "along c": 1.71}, "birefringence_at_long_wavelengths": 0.127, "birefringence_at_589_nm": 0.141, "abbe_number": 24, "onset_of_direct_absorption_at_1_per_μm_eV": 4.12, "onset_above_band_gap_eV": 0.15, "onset_of_direct_absorption_at_10_per_μm_eV": 4.24, "direct_absorption_at_589_nm_per_μm": 0, "efficiency_of_an_ideal_solar_cell_0.5_μm_thick_by_direct_absorption_percent": 0.0}, "ground_state": {"method": "r²SCAN", "program": "dft", "energy_above_hull_meV_per_atom": 61, "magnetic_order": "none"}, "notes_on_the_results": {"notes": ["The shift to HSE06's gap, of 2.09 eV, is probably set by d or f levels. It would then be false for the other transitions, and this spectrum far from the real one.", "Every transition is moved up by 2.09 eV, which makes the least direct gap 4.10 eV, as in HSE06. The band gap in HSE06 is 3.97 eV, and without phonons nothing is absorbed between the two.", "The transition across r²SCAN's least direct gap, at a point near k = (0, 0, 0.24), is forbidden or nearly so: its Kane energy 2|p|²/m is under 0.01 eV. The first transition at that point whose mean Kane energy is 1 eV or more lies 2.40 eV higher.", "The polarisations' onsets lie close together: their spread, from where one reaches 1 per μm to where all do, is 0.03 eV.", "Up to 11 eV, the mean ε₂, smoothed, has peaks of 0.99 at 4.3 eV, 2.3 at 5.4 eV, 5.2 at 6.6 eV and 7.1 at 7.1 eV.", "The shift exceeds the gap that it corrects, so the strength of the absorption near the edge is uncertain.", "If this gap lies between the filled and the empty d levels of Cu, HSE06 may overstate it, since in pyrite it sets such levels over 1 eV farther apart than GW does (Zhang and Jiang, 2021, Front. Chem. 9, 747972). The onsets would then be too high, and the index too low.", "In hindsight, the test on AgO probably shows no error of HSE06's.", "The remaining notes are on the crystal's structure and ground state.", "Another structure of this formula, one from Alexandria in space group C2, lies 7 meV per atom below the crystal."], "on_the_method": {"known_error": "In our test on pyrite, in which so large a shift was set by d levels, this method put the edge of absorption over 1 eV too high."}}, "run_times": {"this_property": ["HSE06 single point with band energies (11 atoms, 75 k-points, bands at 6 k-points): 26 s on 16 vCPUs (AMD EPYC).", "r²SCAN single point with independent-particle optics, 2 runs (11 atoms, 5×5×5 k-mesh): 11 s (1 k-point for the optics, 22 empty bands) and 74 s (40 empty bands) on 4 vCPUs (AMD EPYC).", "Together these used 13 vCPU-minutes."]}}